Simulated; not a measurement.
{"property": "hyperfine couplings of a paramagnetic defect, as ESR and ENDOR would see them", "host": "α-Al₂O₃", "formula": "Al2O3", "defect": "Ge on a site of Al next to Mg on a site of Al", "symbol": "Ge_Al–Mg_Al", "charge": -1, "spin_S": "1/2", "method": "Every coupling is calculated by DFT, and not measured, in the plane-wave PAW program VASP 6.6.1 (a patched build), with the tensors as in Szász, Hornos, Marsman and Gali (Phys. Rev. B 88, 075202). Each is under its method's name: the screened hybrid HSE06; DD-PBE0, an unscreened hybrid with a share of 1/ε∞ = 0.322 of exact exchange (with ε∞ from r²SCAN in our DFT code); the meta-GGA r²SCAN; or the GGA PBEsol. With less exact exchange a trapped carrier tends to spread further. The cell has 190 sites, on r²SCAN's lattice from our DFT code, with the Γ point alone, a cutoff of 405 eV and the PAW files Al_GW, Ge_d_GW, Mg_pv and O. The starting structure and the spin came from an earlier search over sites, shapes and spins, in r²SCAN and HSE06 in our DFT code. HSE06 relaxed it at that spin, aiming at forces under 0.05 eV/Å. Each method was then made self-consistent at that one structure and spin, from HSE06's orbitals. The contact term includes VASP's perturbative term for the core's polarisation at O, which VASP finds with a GGA's potential in every method. It leaves out the frozen core's polarisation at Al, Ge and Mg. The calculation is scalar-relativistic, with no spin–orbit coupling, and so has no g shift and no orbital term. It has no vibrations either. Nuclear spins, moments and abundances are from EasySpin's table, after Stone (IAEA INDC(NDS)-0658 and 0650).", "lab_check": "For nuclei other than transition-metal guests' own, the method passed its check against 73 measured couplings of 45 centres: HSE06's median error in a coupling's size was 7%, with 65 within 30%. DD-PBE0's was 7%, r²SCAN's 10% and PBEsol's 19%. HSE06's median error in 16 measured quadrupole couplings' sizes was 8%, and 58 of 71 centres had the point group of their source's model. Signs weren't checked, and many of the measured values were read from abstracts or from others' tables. Another 8 measured centres have no finished calculation.", "known_error": "In tests in HSE06 on a few centres, the largest coupling of the atom with the most spin changed by up to 7% in a cell twice as large (5 centres, in SiC, AlN, Si₃N₄ and HfO₂), by up to 3% with a higher cutoff and finer grids (9 centres), and by under 1% when relaxed further (10). In the first two of those tests, weaker couplings changed by up to 11% and 6%. All of those were at the Γ point. For five more centres in smaller cells of InGaZnO₄, In₂O₃ and ZnO, three of them at a mean-value point, the higher cutoff and finer grids changed none by over 4%. In narrower gaps the spin reaches further, and the errors are larger: for Se⁺ in Si, in PBEsol, 512 sites on a mesh changed the nearest Si's coupling by about 20%, and a weaker one by over a factor of two. Each PAW file was tested on a few small radicals or free ions, against all-electron X2C in PySCF in the same functional, with the coupling's operator by our own code. Each isotope below has VASP's error in a for the worst test with s-like spin, and for the worst with pure p or d spin, whose a comes from polarisation alone, where there was such a test. Those errors are percentages of the all-electron HSE06 value, and a positive one lies on the side away from zero. With p or d spin, much of r²SCAN's and PBEsol's difference from HSE06 in a is this error in the core's treatment, so b and the atoms' spins compare the functionals more fairly. The field gradients weren't tested in that way. Quadrupole couplings of B, Zn, Ga, Ge and In may be somewhat off. Searching 61 defects again, with three times the random moves, found a lower state at 7 of their 183 stable charges (4%).", "definitions": "Couplings are for H = S·A·I, with the state's whole spin S, and include the sign of the isotope's magnetic moment. The isotropic part a is the contact term. The axial part b is half of the dipolar principal value of largest size, so an axial tensor has a + 2b along its axis and a − b across it. At g = 2, 28.0 MHz splits a line by 1 mT. Vzz is the electric field gradient's principal value of largest size, and η is |Vxx − Vyy|/|Vzz|. In the methods other than HSE06, b and Vzz are from the principal values whose axes lie nearest to HSE06's. An atom's spin is the net spin, in electrons, of all the space that is nearer to it than to any other atom, so a vacancy's is shared among its neighbours. The parts by angular momentum are those within its PAW sphere, which misses much of a diffuse orbital and can take in some of a neighbour's. Places are in Å from the defect's middle. They and the axes are in the Cartesian frame of the primitive cell below. A small v is a vacancy.", "notes": ["In the search this charge was never the lowest, at any Fermi level in the gap, so it would be seen only out of equilibrium, as after light or irradiation.", "The quadrupole coupling of Al may be somewhat too small, through its PAW file."], "structure_in_HSE06": {"in_words": "One Ge lies on a 6-fold site of Al, with 6 O at 2.02 to 2.04 Å. One Mg lies on a 6-fold site of Al, with 6 O at 1.95 to 2.11 Å. Those two atoms are 2.72 Å apart.", "atoms_as_element_x_y_z_spin": ["Ge 0.00 0.00 1.36 0.40", "Mg 0.00 0.00 -1.36 0.00", "O -1.00 1.47 -2.16 0.00", "O 1.77 0.14 -2.16 0.00", "O -0.77 -1.60 -2.16 0.00", "O 0.79 -1.33 0.07 0.06", "O -1.55 -0.02 0.07 0.06", "O 0.76 1.35 0.07 0.06", "O -1.02 -1.53 2.24 0.12", "O 1.83 -0.12 2.24 0.12", "O -0.81 1.65 2.24 0.12"]}, "spin_on_all_atoms_by_element": {"HSE06": {"Al": 0.02, "Ge": 0.4, "Mg": 0.0, "O": 0.58}, "DD-PBE0": {"Al": 0.02, "Ge": 0.41, "Mg": 0.0, "O": 0.58}, "r²SCAN": {"Al": 0.02, "Ge": 0.4, "Mg": 0.0, "O": 0.58}, "PBEsol": {"Al": 0.03, "Ge": 0.37, "Mg": 0.0, "O": 0.6}}, "isotopes": {"⁷³Ge": {"I": "9/2", "γ/2π_MHz/T": -1.49, "Q_barn": -0.19, "natural_abundance_percent": 7.73, "tests_on_radicals": {"with s-like spin": {"all_electron_a_in_HSE06_MHz": -209, "VASP's_error_percent": {"HSE06": -3, "r²SCAN": -4, "PBEsol": 0}}, "with pure p spin": {"all_electron_a_in_HSE06_MHz": -60.2, "VASP's_error_percent": {"HSE06": -12, "r²SCAN": -18, "PBEsol": 1}}, "VASP's_error_in_b_in_HSE06_percent": -1}}, "²⁵Mg": {"I": "5/2", "γ/2π_MHz/T": -2.608, "Q_barn": 0.199, "natural_abundance_percent": 10.0, "tests_on_radicals": {"with s-like spin": {"all_electron_a_in_HSE06_MHz": -177, "VASP's_error_percent": {"HSE06": 0, "r²SCAN": -6, "PBEsol": 0}}, "VASP's_error_in_b_in_HSE06_percent": 1}}, "¹⁷O": {"I": "5/2", "γ/2π_MHz/T": -5.774, "Q_barn": -0.0256, "natural_abundance_percent": 0.038, "tests_on_radicals": {"with s-like spin": {"all_electron_a_in_HSE06_MHz": -275, "VASP's_error_percent": {"HSE06": 3, "r²SCAN": 15, "PBEsol": 6}}, "with pure p spin": {"all_electron_a_in_HSE06_MHz": -58.8, "VASP's_error_percent": {"HSE06": 5, "r²SCAN": 69, "PBEsol": 19}}, "VASP's_error_in_b_in_HSE06_percent": 2}}, "²⁷Al": {"I": "5/2", "γ/2π_MHz/T": 11.103, "Q_barn": 0.1466, "natural_abundance_percent": 100.0, "tests_on_radicals": {"with s-like spin": {"all_electron_a_in_HSE06_MHz": 640, "VASP's_error_percent": {"HSE06": -1, "r²SCAN": -5, "PBEsol": 0}}, "with pure p spin": {"all_electron_a_in_HSE06_MHz": -118, "VASP's_error_percent": {"HSE06": 4, "r²SCAN": 11, "PBEsol": -4}}, "VASP's_error_in_b_in_HSE06_percent": 0}}}, "about_the_shells": "No symmetry was imposed on the runs. The approximate point group has those of the crystal's operations that keep the nearby atoms within 0.07 Å (0.2 Å in a flexible network, if its bonds match), and the main spins and their couplings within 15%, in HSE06 or on a mesh if one was run. Spins and tensors are averaged over it, since the supercell and its k-point often have less symmetry than the defect. Where they split like nuclei by more than that, the group found is too low. A shell is the nuclei of one element that lie about as far from the defect's middle and whose principal values match within about 5% of the largest, by symmetry or by chance. Its values are their mean, and its place, neighbours and axis are those of one of them. Only the defect's own atoms, those with the most spin and the most strongly coupled are given, and none that lies nearly as close to the defect's image in the next cell. The values are for one frozen structure, whose spin can be gathered on fewer atoms than ESR finds. A real centre that hops or tunnels between like distortions shows their average, and one on another of the host's sites may differ.", "approximate_point_group": "C3", "shells": [{"nucleus": "⁷³Ge", "count": 1, "role": "the defect's own and the one with the most spin in HSE06", "place_Å": "0.00 0.00 1.36", "neighbours": "6 O at 2.02 to 2.04 Å", "spin_on_each_atom": {"HSE06": 0.404, "DD-PBE0": 0.408, "r²SCAN": 0.401, "PBEsol": 0.37}, "spin_in_its_sphere_in_HSE06": {"s": 0.42, "p": 0.015, "d": -0.002}, "isotropic_a_MHz": {"HSE06": -1591, "DD-PBE0": -1630, "r²SCAN": -1545, "PBEsol": -1438}, "axial_b_MHz": {"HSE06": -2.33, "DD-PBE0": -2.52, "r²SCAN": -2.56, "PBEsol": -1.61}, "principal_values_in_HSE06_MHz": [-1596, -1589, -1589], "quadrupole_coupling_eQVzz/h_MHz": {"HSE06": 6.25, "DD-PBE0": 6.92, "r²SCAN": 7.74, "PBEsol": 3.88}, "η_in_HSE06": 0.0}, {"nucleus": "²⁵Mg", "count": 1, "role": "the defect's own", "place_Å": "0.00 0.00 -1.36", "from_the_nearest_atom_with_the_most_spin_Å": 2.72, "neighbours": "6 O at 1.95 to 2.11 Å", "spin_on_each_atom": {"HSE06": -0.001, "DD-PBE0": -0.001, "r²SCAN": -0.001, "PBEsol": -0.001}, "isotropic_a_MHz": {"HSE06": 0.39, "DD-PBE0": 0.38, "r²SCAN": 0.38, "PBEsol": 0.43}, "axial_b_MHz": {"HSE06": -0.11, "DD-PBE0": -0.11, "r²SCAN": -0.1, "PBEsol": -0.11}, "principal_values_in_HSE06_MHz": [0.49, 0.49, 0.17], "axis_of_b_in_HSE06": "0.00 0.00 1.00", "quadrupole_coupling_eQVzz/h_MHz": {"HSE06": 5.47, "DD-PBE0": 5.45, "r²SCAN": 5.48, "PBEsol": 5.11}, "η_in_HSE06": 0.0}, {"nucleus": "¹⁷O", "count": 3, "place_Å": "-0.81 1.65 2.24", "from_the_nearest_atom_with_the_most_spin_Å": 2.04, "neighbours": "3 Al at 1.82 to 1.94 Å and 1 Ge at 2.04 Å", "spin_on_each_atom": {"HSE06": 0.12, "DD-PBE0": 0.121, "r²SCAN": 0.121, "PBEsol": 0.118}, "spin_in_its_sphere_in_HSE06": {"s": 0.015, "p": 0.092}, "isotropic_a_MHz": {"HSE06": -134, "DD-PBE0": -138, "r²SCAN": -138, "PBEsol": -119}, "core's_part_of_a_in_HSE06_MHz": 14.2, "axial_b_MHz": {"HSE06": -19.5, "DD-PBE0": -19.9, "r²SCAN": -19.8, "PBEsol": -18.3}, "principal_values_in_HSE06_MHz": [-173, -115, -114], "axis_of_b_in_HSE06": "-0.41 0.88 0.23", "quadrupole_coupling_eQVzz/h_MHz": {"HSE06": 2.43, "DD-PBE0": 2.44, "r²SCAN": 2.36, "PBEsol": 2.29}, "η_in_HSE06": 0.48}, {"nucleus": "¹⁷O", "count": 3, "place_Å": "-1.55 -0.02 0.07", "from_the_nearest_atom_with_the_most_spin_Å": 2.02, "neighbours": "2 Al at 1.83 to 1.84 Å, 1 Ge at 2.02 Å and 1 Mg at 2.11 Å", "spin_on_each_atom": {"HSE06": 0.058, "DD-PBE0": 0.058, "r²SCAN": 0.057, "PBEsol": 0.061}, "spin_in_its_sphere_in_HSE06": {"s": 0.006, "p": 0.045}, "isotropic_a_MHz": {"HSE06": -55.4, "DD-PBE0": -55.9, "r²SCAN": -55.9, "PBEsol": -54.4}, "core's_part_of_a_in_HSE06_MHz": 7.05, "axial_b_MHz": {"HSE06": -9.8, "DD-PBE0": -9.83, "r²SCAN": -9.57, "PBEsol": -9.71}, "principal_values_in_HSE06_MHz": [-75.0, -45.6, -45.5], "axis_of_b_in_HSE06": "0.69 0.13 0.72", "quadrupole_coupling_eQVzz/h_MHz": {"HSE06": 3.37, "DD-PBE0": 3.38, "r²SCAN": 3.29, "PBEsol": 3.18}, "η_in_HSE06": 0.62}, {"nucleus": "¹⁷O", "count": 3, "place_Å": "3.89 -1.41 2.21", "from_the_nearest_atom_with_the_most_spin_Å": 4.22, "neighbours": "4 Al at 1.83 to 2.00 Å", "spin_on_each_atom": {"HSE06": 0.005, "DD-PBE0": 0.005, "r²SCAN": 0.006, "PBEsol": 0.006}, "spin_in_its_sphere_in_HSE06": {"s": 0.001, "p": 0.003}, "isotropic_a_MHz": {"HSE06": -6.31, "DD-PBE0": -6.03, "r²SCAN": -7.16, "PBEsol": -7.93}, "core's_part_of_a_in_HSE06_MHz": 0.46, "axial_b_MHz": {"HSE06": -0.81, "DD-PBE0": -0.79, "r²SCAN": -0.88, "PBEsol": -0.9}, "principal_values_in_HSE06_MHz": [-7.93, -5.55, -5.46], "axis_of_b_in_HSE06": "0.78 -0.60 -0.17", "quadrupole_coupling_eQVzz/h_MHz": {"HSE06": 2.19, "DD-PBE0": 2.19, "r²SCAN": 2.08, "PBEsol": 2.04}, "η_in_HSE06": 0.81}, {"nucleus": "²⁷Al", "count": 3, "place_Å": "-2.37 1.38 -0.80", "from_the_nearest_atom_with_the_most_spin_Å": 3.5, "neighbours": "6 O at 1.84 to 1.99 Å", "spin_on_each_atom": {"HSE06": 0.002, "DD-PBE0": 0.002, "r²SCAN": 0.002, "PBEsol": 0.003}, "spin_in_its_sphere_in_HSE06": {"s": 0.001, "p": 0.001, "d": 0.001}, "isotropic_a_MHz": {"HSE06": 6.45, "DD-PBE0": 5.83, "r²SCAN": 6.5, "PBEsol": 9.08}, "axial_b_MHz": {"HSE06": 0.59, "DD-PBE0": 0.57, "r²SCAN": 0.56, "PBEsol": 0.62}, "principal_values_in_HSE06_MHz": [7.62, 6.08, 5.65], "axis_of_b_in_HSE06": "-0.32 0.87 -0.37", "quadrupole_coupling_eQVzz/h_MHz": {"HSE06": 2.28, "DD-PBE0": 2.31, "r²SCAN": 2.18, "PBEsol": 2.19}, "η_in_HSE06": 0.32}, {"nucleus": "²⁷Al", "count": 3, "place_Å": "-0.01 2.79 0.90", "from_the_nearest_atom_with_the_most_spin_Å": 2.83, "neighbours": "6 O at 1.83 to 1.99 Å", "spin_on_each_atom": {"HSE06": -0.001, "DD-PBE0": -0.001, "r²SCAN": -0.001, "PBEsol": 0.0}, "spin_in_its_sphere_in_HSE06": {"p": -0.001}, "isotropic_a_MHz": {"HSE06": -4.22, "DD-PBE0": -4.48, "r²SCAN": -4.07, "PBEsol": -3.43}, "axial_b_MHz": {"HSE06": 0.48, "DD-PBE0": 0.49, "r²SCAN": 0.47, "PBEsol": 0.45}, "principal_values_in_HSE06_MHz": [-4.84, -4.56, -3.25], "axis_of_b_in_HSE06": "0.00 0.96 -0.29", "quadrupole_coupling_eQVzz/h_MHz": {"HSE06": 3.04, "DD-PBE0": 3.07, "r²SCAN": 2.9, "PBEsol": 2.91}, "η_in_HSE06": 0.33}, {"nucleus": "²⁷Al", "count": 3, "place_Å": "-0.01 2.77 3.55", "from_the_nearest_atom_with_the_most_spin_Å": 3.53, "neighbours": "6 O at 1.85 to 2.00 Å", "spin_on_each_atom": {"HSE06": 0.002, "DD-PBE0": 0.002, "r²SCAN": 0.002, "PBEsol": 0.002}, "spin_in_its_sphere_in_HSE06": {"d": 0.001}, "isotropic_a_MHz": {"HSE06": 3.17, "DD-PBE0": 2.63, "r²SCAN": 3.27, "PBEsol": 5.34}, "axial_b_MHz": {"HSE06": 0.7, "DD-PBE0": 0.69, "r²SCAN": 0.68, "PBEsol": 0.7}, "principal_values_in_HSE06_MHz": [4.57, 2.7, 2.25], "axis_of_b_in_HSE06": "0.47 0.53 0.70", "quadrupole_coupling_eQVzz/h_MHz": {"HSE06": -3.72, "DD-PBE0": -3.75, "r²SCAN": -3.57, "PBEsol": -3.57}, "η_in_HSE06": 0.59}], "agreement_between_methods": {"about": "Each is against HSE06. The overlap is 1 − Σ|s − s′|/Σ(|s| + |s′|) over all atoms, and is 1 where their spins are the same. The counts and the mean are over the shells above that have a principal value of 5 MHz or more in HSE06, and the mean is of the changes' sizes, in the principal value whose axis lies nearest to that of HSE06's largest.", "DD-PBE0": {"overlap_of_the_atoms'_spins": 0.99, "shells_with_the_same_sign_of_a": "5 of 5", "same_strongest_shell": true, "mean_change_in_the_largest_principal_value_percent": 4}, "r²SCAN": {"overlap_of_the_atoms'_spins": 0.99, "shells_with_the_same_sign_of_a": "5 of 5", "same_strongest_shell": true, "mean_change_in_the_largest_principal_value_percent": 4}, "PBEsol": {"overlap_of_the_atoms'_spins": 0.96, "shells_with_the_same_sign_of_a": "5 of 5", "same_strongest_shell": true, "mean_change_in_the_largest_principal_value_percent": 16}}, "host_crystal": {"space_group": "R-3c", "primitive_cell_Å": ["-4.7596 0.0000 0.0000", "2.3798 -4.1219 0.0000", "-2.3798 1.3740 4.3321"], "supercell_matrix": [[-2, -3, -1], [0, 2, -1], [3, 0, -1]], "nearest_image_Å": 12.7}, "run_times": ["a rough start in PBEsol or PBEsol+U, an HSE06 relaxation, and the couplings in HSE06 and then in the three other methods, in VASP (190 atoms): 3,398 s on 16 vCPUs (Intel Xeon)."]}